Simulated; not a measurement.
{"material": "amorphous Sn₃₁Zn₃₀Si₂₄Ga₁₅ oxide", "nominal_atomic_percent": {"Ga": 5.71, "O": 61.9, "Si": 9.14, "Sn": 11.81, "Zn": 11.43}, "how_its_cells_were_made": "The learned potential PET-MAD-S 1.6 cooled 6 melts of about 102 atoms (starting temperature 3300 to 4300 K) at 73 to 94 K/ps, with its pressure corrected to DFT's, to 45% of their starting temperature, and then to 300 K in a few ps. VASP, in r²SCAN+rVV10 without spin, then relaxed each glass's atoms and volume at 0 K. Springs kept the hot anions from pairing. So fast a quench leaves more disorder than a real glass has, and the composition may really crystallise or unmix.", "cell": "Number 5 of 6. One cell's values scatter about the glass's.", "atoms_in_the_cell": {"Ga": 6, "O": 63, "Si": 9, "Sn": 12, "Zn": 12}, "structure": {"method": "A learned potential's quench, last relaxed in r²SCAN+rVV10 by our DFT code.", "cubic_cell_side_angstrom": 10.866, "positions_angstrom": {"Ga": [[4.74, 4.95, 2.74], [9.37, 8.7, 6.51], [7.48, 9.8, 8.51], [5.38, 3.43, 0.01], [4.11, 6.06, 9.93], [0.38, 1.8, 10.17]], "O": [[3.31, 10.16, 4.78], [5.31, 4.12, 4.2], [1.71, 2.63, 3.07], [5.95, 10.84, 1.72], [2.58, 9.43, 7.46], [3.19, 6.02, 3.43], [3.62, 10.39, 10.02], [1.29, 1.71, 5.57], [10.46, 6.75, 0.1], [7.58, 8.12, 5.75], [1.76, 5.18, 0.91], [2.97, 3.11, 8.08], [5.09, 1.94, 9.76], [9.02, 6.57, 2.43], [9.75, 1.87, 6.9], [1.59, 6.79, 6.27], [5.87, 9.26, 7.82], [0.04, 4.54, 6.23], [6.02, 6.23, 2.56], [6.32, 8.19, 0.69], [5.95, 10.1, 4.95], [8.31, 5.17, 10.08], [4.29, 3.74, 1.43], [10.74, 3.72, 9.77], [10.52, 2.52, 1.01], [4.23, 5.34, 7.0], [3.1, 0.18, 2.31], [2.67, 4.16, 5.48], [8.83, 8.61, 8.31], [10.86, 4.91, 3.42], [1.28, 0.67, 8.57], [2.19, 2.14, 10.6], [0.5, 0.13, 0.54], [7.3, 6.2, 7.6], [0.67, 8.94, 8.97], [4.5, 7.78, 5.95], [8.78, 10.16, 5.25], [7.08, 2.79, 0.36], [8.64, 4.0, 2.16], [4.93, 2.9, 6.35], [9.45, 8.79, 1.06], [7.44, 8.91, 3.21], [4.36, 0.65, 7.44], [4.55, 7.64, 9.15], [4.15, 6.63, 0.88], [0.47, 10.82, 3.7], [9.34, 1.69, 9.57], [8.56, 0.49, 1.9], [5.33, 4.78, 9.68], [4.36, 1.56, 4.08], [7.5, 2.97, 8.03], [8.37, 4.9, 4.48], [9.92, 2.16, 4.02], [0.56, 7.59, 2.5], [0.02, 10.0, 6.67], [7.66, 0.55, 7.75], [7.12, 10.22, 10.27], [6.85, 1.99, 4.77], [2.42, 6.17, 9.25], [2.05, 8.41, 0.4], [9.9, 7.02, 6.0], [10.7, 6.17, 8.28], [4.44, 8.48, 2.61]], "Si": [[5.36, 7.44, 1.75], [10.11, 7.36, 1.58], [8.66, 1.82, 8.07], [9.27, 5.14, 3.15], [1.14, 10.04, 7.89], [0.19, 6.07, 6.68], [5.39, 2.62, 4.77], [3.63, 3.81, 6.82], [7.41, 9.36, 4.73]], "Sn": [[2.34, 0.93, 4.01], [0.77, 3.56, 4.67], [4.35, 9.76, 6.48], [10.31, 0.7, 5.43], [4.77, 10.38, 3.24], [10.41, 0.96, 2.21], [3.28, 6.27, 5.47], [3.25, 1.32, 9.05], [2.28, 6.94, 1.78], [8.95, 3.53, 0.15], [0.77, 5.43, 9.97], [7.63, 9.67, 1.39]], "Zn": [[6.38, 1.01, 0.12], [5.68, 7.24, 7.49], [2.59, 8.23, 9.24], [8.0, 6.16, 5.79], [7.01, 4.67, 8.68], [5.21, 9.25, 10.03], [5.95, 1.74, 7.72], [8.87, 6.68, 8.93], [8.1, 2.95, 3.83], [0.11, 9.2, 10.74], [2.45, 10.36, 0.69], [2.31, 3.3, 1.32]]}}, "density": {"method": "The volume that VASP's r²SCAN+rVV10 gave after the learned potential's quench.", "known_error": "It was 4% from the measured density (root mean square) in 45 oxide glasses and dense films.", "g_per_cm3": 5.03}, "thermal_conductivity": {"method": "Calculated by the harmonic theory of Allen and Feldman, in r²SCAN+rVV10 without spin, by our plane-wave PAW DFT code. That relaxed the cell's atoms again at its volume, to 0.003 eV/Å, and found its force constants by perturbation theory, at 500 eV and Γ. They were interpolated to 4×4×4 wavevectors, with the long-ranged forces of the Born charges. A mode's diffusivity sums its couplings to the others by the heat flux, and we gave that sum's delta function a Gaussian's standard deviation of 1.1 meV, which is four spacings of the lower half of the modes. The modes have Bose–Einstein statistics, and the structure is frozen at every temperature. Anharmonicity, the long free paths of sound waves, any electrons' heat and a film's interfaces are left out.", "known_error": "It usually reads low, and it failed its check on films. For about 55 bulk oxide glasses at room temperature, it gave a median 0.8 of the measured value, and 0.65 to 1.1 for eight in ten. About a quarter of those were measured as diffusivities, which we multiplied by our own heat capacities. For 19 oxide and nitride films the median was 0.8 too, but that range was 0.5 to 1.6, and it predicted the changes between one laboratory's films no better than assuming none. In–Zn and In–Ga–Zn oxides read 0.45 to 0.75, and no oxide of Hf or Zr could be checked. Other temperatures are nearly unchecked, and the cold values can be much lower still, as Si₃N₄'s was at 100 K.", "at_300_k_w_per_m_k": 0.678, "along_x_y_and_z_at_300_k_w_per_m_k": [0.695, 0.693, 0.648], "by_temperature_w_per_m_k": {"100 K": 0.394, "150 K": 0.513, "200 K": 0.59, "250 K": 0.642, "300 K": 0.678, "400 K": 0.724, "500 K": 0.75, "600 K": 0.765}}, "dielectric_response": {"method": "Perturbation theory in r²SCAN+rVV10 by our DFT code, on a shifted 2×2×2 mesh, with the ions' part from the harmonic modes at Γ. One soft mode can dominate that part in a cell.", "known_error": "These weren't themselves checked against measurements. In 356 oxide cells both constants were a median 2% above those of a method in VASP, whose static constant erred by about 25% against measured oxides. That one was 1.6 to 1.8 times too high for five of nine films with much La or Zr, and only 0.4 to 0.6 of the four highest measured constants, those of Nb₂O₅, SrTa₂O₆, LaLuO₃ and a bismuth borate.", "electronic_dielectric_constant": 3.45, "static_dielectric_constant": 10.6, "mean_born_charges_e": {"Ga": 2.89, "O": -1.9, "Si": 3.26, "Sn": 3.95, "Zn": 2.15}}, "run_times": ["r²SCAN+rVV10 relaxation, perturbation theory with a field and Allen–Feldman sums in our DFT code (102 atoms): 594 s on 16 vCPUs (AMD EPYC)."]}